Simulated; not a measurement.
{"formula": "Ca2Ir3Ga", "space_group": "R-3m", "property": "orbital make-up of the electronic states", "method": {"name": "r²SCAN, with Löwdin's projections of the states", "program": "our DFT code", "known_error": "In our tests on 61 crystals, our DFT code and VASP agreed within 0.05 eV on a centre and 1 point on a share nine times in ten, but another choice of orbitals often changes a share by 10 to 60% of itself, and typically moves a centre by 0.1 eV, or by 0.3 for an early metal's d and 0.7 for a metal's p."}, "notes": ["Our DFT code projects the states on free atoms' orbitals, made orthogonal by Löwdin's method, and our own script averages over energy, so counts and shares are approximate.", "A shell's centre is the mean energy of the middle 80% of its filled states, over all its element's atoms, and its marks are the means around their 10% and 90% points. Its count includes its share of the bonds, so a formally empty shell has one too.", "Energies are from the Fermi level, and states are counted down to −12 eV, or −17 for Ga 4s and Ga 4p. A shell may have gaps between its marks, so its centre is a mean and needn't be a level. Weight in a distant band can pull a mark far out, and the centre too.", "Densities of states are of both spins, and are converged to about 5%, except beside narrow peaks and in dips. Those at the Fermi level are averaged over about 0.1 eV, so beside a steep edge they take in its tail.", "The rest of the states lies in shells that aren't named, such as most elements' outer s, or in no orbital, as between the atoms. Most metals' empty p shells aren't projected on, so their neighbours' counts and shares take in part of that weight.", "The empty d shell of Ca is projected on for the shares, and not for the counts.", "The d shell of Ca is wide enough to take in part of the neighbours' states, so its weight at the Fermi level can be too high.", "These states are calculated without spin–orbit coupling, which would split Ir 5d."], "caution": "The crystal's structure or ground state is in some doubt; see the notes after the results.", "structure": {"cell": {"a": 5.474, "c": 12.329}, "sites": [["Ca", "6c", 0, 0, 0.3755], ["Ir", "9d", 0.5, 0, 0.5], ["Ga", "3a", 0, 0, 0]], "relaxed_in": "r²SCAN", "starting_structure": "a calculated one from the Alexandria database"}, "values": {"filled_shells": {"Ir 5d": {"electrons_per_atom": 8.3, "centre_eV": -2.45, "lower_mark_eV": -4.5, "upper_mark_eV": -0.5}, "Ga 4s": {"electrons_per_atom": 1.3, "centre_eV": -7.4, "lower_mark_eV": -8.8, "upper_mark_eV": -2.9}, "Ga 4p": {"electrons_per_atom": 2.5, "centre_eV": -3.5, "lower_mark_eV": -5.8, "upper_mark_eV": -0.9}}, "states_at_the_fermi_level_per_eV_per_atom": 0.65, "mean_states_per_eV_per_atom_in_ranges_from_the_fermi_level": {"−1.5 to 0 eV": 0.9, "−0.3 to 0 eV": 0.92, "0 to 0.3 eV": 0.58, "0 to 1.5 eV": 0.48}, "shares_at_the_fermi_level_percent": {"Ir 5d": 76, "Ca 3d": 7, "Ga 4p": 7, "Ga 4s": 2, "the rest": 8}, "states_at_the_fermi_level_per_eV_per_atom_of_its_element": {"Ca 3d": 0.14, "Ir 5d": 0.99, "Ga 4s": 0.065, "Ga 4p": 0.28}}, "ground_state": {"method": "r²SCAN", "program": "our DFT code", "energy_above_hull_meV_per_atom": 18, "magnetic_order": "none"}, "notes_on_the_results": {"notes": ["Within 1.5 eV of the Fermi level the density of states, per eV and atom and averaged over about 0.1 eV, is highest (1.09) at −0.30 eV. Within 1.5 eV of the Fermi level it is lowest (0.28) at +0.60 eV.", "The remaining notes are on the crystal's structure and ground state.", "Spin–orbit coupling takes the ground state's density of states at the Fermi level from 0.65 to 0.85 per eV per atom. So large a change may come from a sharp peak, and is then unreliable."]}, "run_times": {"this_property": ["Our DFT code, r²SCAN single point with density of states, 2 runs (6 atoms, 8×8×8 k-mesh, 15×15×15 k-mesh for the density of states): 11 to 12 s each on 16 vCPUs (AMD EPYC).", "Of these, the runs added for the analysis of the shells (methods run: r²SCAN) used 2.9 vCPU-minutes.", "Of these, the runs added for the analysis of the Fermi level (methods run: r²SCAN) used 3.2 vCPU-minutes.", "A calculation may also rest on runs that weren't added for it."]}}